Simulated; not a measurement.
{"reaction": "ZrCp2(OiPr)2 → ZrCp2(OiPr) + OiPr", "what": "Loss of OiPr from bis(cyclopentadienyl)diisopropoxozirconium as a radical, in the gas", "ligands": {"Cp": "cyclopentadienyl", "OiPr": "isopropoxo"}, "about": "Each species is calculated as one uncharged molecule in vacuum, in its lowest form found, whatever its form in a real solid, liquid or vapour. Molecules are chosen to fill series, and some have never been made.", "series": ["Loss of OiPr from MCp2(OiPr)2 as a radical, in the gas", "Loss of X from ZrCp2X2 as a radical, in the gas", "Loss of OiPr from Zr(OiPr)2Z2 as a radical, in the gas", "Loss of OiPr from Zr(OiPr)ₙCp₄₋ₙ as a radical, in the gas"], "method": {"program": "The DFT code, in Gaussian basis sets, with all electrons and scalar relativity (X2C).", "structures": "Shapes, conformers and spins were searched with the learned potential OrbMol-v2. The lowest few of each spin were then relaxed in PBE0-D3(BJ), which also gave the harmonic vibrations. That used x2c-TZVPPall on C and H, and the energies' basis on other atoms.", "energies": "Single points on those structures, each with a search for lower electronic states, in x2c-TZVPPall (quadruple zeta from K on) with added diffuse functions, and with no counterpoise correction. Open shells are unrestricted, and so is a singlet where that lowers it. Each species has the spin that is lowest in ωB97M-V, which is the main method. ωB97M(2) is a double hybrid. Its second-order term can fail badly for a partly filled d shell, above all in the first row.", "thermal_terms": "An ideal gas at 1 bar, of rigid rotors with PBE0-D3(BJ)'s unscaled harmonic vibrations. The entropy of modes under about 100 cm⁻¹ is damped by Grimme's formula. Only one conformer counts, so entropies and free energies of floppy molecules are rough. All the methods share these terms, and the spin–orbit shift.", "charges_and_bond_orders": "Intrinsic charges and spin populations come from the DFT code's own form of intrinsic atomic orbitals, and bond orders are Wiberg–Mayer indices in similar orbitals.", "spin_orbit_coupling": "Its shift is that of self-consistent two-component PBE0, in a triple-zeta basis with spin–orbit core potentials on heavy atoms. A light degenerate radical has its first-order lowering instead, and a free F, Cl or Br atom has its hydride's shift plus that lowering (an atom's from the DFT code's built-in PBE atom)."}, "check_against_measurements": "This reaction counts as unchecked, as the check had too few cases like it. On 30 measured transition metals' bond enthalpies (nearly all to F, Cl or methyl, and none of them to Zr or Hf), ωB97M-V is off by a mean of 18 kJ/mol (4.8%), and passes the marks that were set beforehand.", "check_of_the_search": "Of 139 random reactions that were searched again, with 2.5 times the effort and other random starts, 0 of 263 species and 2 of 32 saddles came out over 4 kJ/mol lower. The largest fall in a barrier was 41 kJ/mol (13%). The reaction enthalpies moved by a mean of 0.1 kJ/mol (0.04%). That leaves out 1 whose repeat hadn't ended.", "products_less_reactants": {"enthalpy_at_298_K_kJ_per_mol": {"ωB97M-V": 402.8, "PBE0-D3(BJ)": 383.3, "r²SCAN-D4": 385.6, "ωB97M(2)": 409.5}, "agreement": "The 4 values agree on its sign. They span 26 kJ/mol, or 7% of ωB97M-V's.", "its_parts_kJ_per_mol": {"ωB97M-V electronic energy": 413.5, "spin–orbit shift": -0.1, "PBE0-D3(BJ) zero-point energy": -11.1, "heating to 298 K": 0.4}, "PBE0-D3(BJ)_entropy_at_298_K_J_per_mol_K": 210, "ωB97M-V_Gibbs_energy_at_1_bar_kJ_per_mol": {"298 K": 340, "500 K": 295, "700 K": 251}, "D3(BJ)_dispersion's_part_of_PBE0's_value_kJ_per_mol": 26.1}, "the_broken_bond_in_PBE0-D3(BJ)": {"ligand": "OiPr", "distances_Å": {"Zr–O": 1.955}, "bond_order": 0.93, "relaxed_force_constant_N_per_m": 256, "ligand's_intrinsic_charge_e": -0.39, "ligand's_Bader_charge_e": -0.66, "electronic_energy_to_part_the_unrelaxed_fragments_kJ_per_mol": 448, "their_relaxation_afterwards_kJ_per_mol": {"the rest": -49, "the ligand": -5}}, "ceilings_on_the_rate": {"method": "A rough ceiling, as no path was searched: the equilibrium constant, times the rate at which the two products would rejoin if every collision of hard spheres 5 Å across did so, and at most kT/h. A barrier to rejoining, a change of spin or the need to line up makes the real rate lower, perhaps by powers of ten. It's the forward rate alone, in the high-pressure limit, so a small molecule at a reactor's pressure can be far slower, and a surface far faster. The rates aren't checked against measurements, and an error of 10 kJ/mol changes one 8-fold at 300 °C. The methods share their entropies, whose error can be tenfold too, and isn't in the spread.", "200 °C": {"log10_of_the_rate_per_s": {"ωB97M-V": -23.5, "PBE0-D3(BJ)": -21.4, "r²SCAN-D4": -21.6, "ωB97M(2)": -24.3}, "spread_across_methods_in_powers_of_ten": 2.9, "in_ωB97M-V": {"set_by": "the products' parting", "ΔH_kJ_per_mol": 401, "log10_of_the_prefactor_of_exp(−ΔH/RT)_per_s": 20.7}}, "300 °C": {"log10_of_the_rate_per_s": {"ωB97M-V": -15.8, "PBE0-D3(BJ)": -14.0, "r²SCAN-D4": -14.2, "ωB97M(2)": -16.4}, "spread_across_methods_in_powers_of_ten": 2.4, "in_ωB97M-V": {"set_by": "the products' parting", "ΔH_kJ_per_mol": 400, "log10_of_the_prefactor_of_exp(−ΔH/RT)_per_s": 20.7}}, "400 °C": {"log10_of_the_rate_per_s": {"ωB97M-V": -10.3, "PBE0-D3(BJ)": -8.8, "r²SCAN-D4": -9.0, "ωB97M(2)": -10.8}, "spread_across_methods_in_powers_of_ten": 2.0, "in_ωB97M-V": {"set_by": "the products' parting", "ΔH_kJ_per_mol": 399, "log10_of_the_prefactor_of_exp(−ΔH/RT)_per_s": 20.6}}}, "species": [{"species": "ZrCp2(OiPr)2", "name": "bis(cyclopentadienyl)diisopropoxozirconium", "formula": "C16H24O2Zr", "spin": "singlet", "starts_relaxed": {"by the learned potential": 48, "by DFT, until clearly higher": 2}, "in_PBE0-D3(BJ)": {"bonds_to_the_centre": [{"ligand": "Cp", "count": 2, "binds": "by 5 of its 5 possible donor atoms", "distances_Å": {"Zr–C": [2.542, 2.559, 2.562, 2.566, 2.567]}, "sum_of_those_bonds'_orders": 1.09, "ligand's_intrinsic_charge_e": -0.34}, {"ligand": "OiPr", "count": 2, "distances_Å": {"Zr–O": 1.955}, "bond_order": 0.93, "relaxed_force_constant_N_per_m": 256, "ligand's_intrinsic_charge_e": -0.39}], "angles_degrees": {"Cp–Zr–Cp": [128], "Cp–Zr–O": [106], "O–Zr–O": [101]}, "centre's_charge_e": {"intrinsic": 1.45, "Bader": 2.36}, "dipole_moment_D": 0.47, "highest_filled_level_eV": -6.33, "orbital_gap_eV": 6.06, "zero_point_energy_kJ_per_mol": 957.0, "entropy_at_298_K_J_per_mol_K": 629, "strongest_harmonic_infrared_bands_[cm⁻¹,km/mol]": [[812, 393], [1038, 191], [1045, 147], [1197, 299], [1214, 284]], "atoms_Å": "Zr 0.000 0.000 0.000; C 2.117 -1.366 0.337; C 1.747 -1.570 -1.016; C 1.896 -0.350 -1.693; C 2.367 0.610 -0.767; C 2.523 -0.026 0.475; H 2.118 -2.113 1.116; H 1.405 -2.497 -1.447; H 1.664 -0.169 -2.732; H 2.559 1.651 -0.975; H 2.821 0.451 1.395; C -2.385 -0.526 0.779; C -2.362 -0.812 -0.595; C -1.489 -1.896 -0.804; C -1.000 -2.308 0.460; C -1.548 -1.460 1.434; H -2.933 0.275 1.251; H -2.861 -0.247 -1.366; H -1.257 -2.349 -1.755; H -0.321 -3.126 0.642; H -1.345 -1.494 2.494; C -1.148 2.943 2.403; C -0.527 1.603 2.754; C 0.469 1.722 3.893; O 0.102 1.065 1.636; H -1.680 3.367 3.257; H -1.850 2.832 1.574; H -0.371 3.645 2.093; H -1.335 0.924 3.074; H 1.278 2.400 3.613; H -0.009 2.108 4.796; H 0.903 0.747 4.122; C -0.136 3.688 -1.459; C -0.240 2.361 -2.190; C -1.268 2.407 -3.306; O -0.569 1.351 -1.292; H 0.600 3.623 -0.656; H -1.100 3.945 -1.014; H 0.158 4.490 -2.140; H 0.743 2.139 -2.639; H -2.254 2.640 -2.896; H -1.012 3.169 -4.046; H -1.326 1.441 -3.810"}}, {"species": "ZrCp2(OiPr)", "name": "bis(cyclopentadienyl)(isopropoxo)zirconium", "formula": "C13H17OZr", "spin": "doublet", "⟨S²⟩_in_ωB97M-V": 0.752, "starts_relaxed": {"by the learned potential": 36, "by DFT, until clearly higher": 2}, "in_PBE0-D3(BJ)": {"bonds_to_the_centre": [{"ligand": "Cp", "count": 1, "binds": "by 5 of its 5 possible donor atoms", "distances_Å": {"Zr–C": [2.484, 2.495, 2.511, 2.552, 2.554]}, "sum_of_those_bonds'_orders": 1.19, "ligand's_intrinsic_charge_e": -0.38}, {"ligand": "Cp", "count": 1, "binds": "by 5 of its 5 possible donor atoms", "distances_Å": {"Zr–C": [2.491, 2.495, 2.504, 2.526, 2.532]}, "sum_of_those_bonds'_orders": 1.23, "ligand's_intrinsic_charge_e": -0.36}, {"ligand": "OiPr", "count": 1, "distances_Å": {"Zr–O": 1.941}, "bond_order": 0.99, "relaxed_force_constant_N_per_m": 297, "ligand's_intrinsic_charge_e": -0.36}], "angles_degrees": {"Cp–Zr–Cp": [133], "Cp–Zr–O": [112, 116]}, "centre's_charge_e": {"intrinsic": 1.09, "Bader": 1.86}, "centre's_intrinsic_spin_population": 0.95, "dipole_moment_D": 0.46, "highest_filled_level_eV": -4.16, "orbital_gap_eV": 3.14, "zero_point_energy_kJ_per_mol": 697.9, "entropy_at_298_K_J_per_mol_K": 539, "strongest_harmonic_infrared_bands_[cm⁻¹,km/mol]": [[791, 200], [1046, 139], [1210, 406], [2952, 57], [3130, 58]], "atoms_Å": "Zr 0.000 0.000 0.000; C 1.612 -1.612 1.015; C 1.121 -2.289 -0.127; C 1.545 -1.590 -1.269; C 2.314 -0.481 -0.848; C 2.367 -0.505 0.561; H 1.479 -1.918 2.041; H 0.505 -3.175 -0.117; H 1.315 -1.845 -2.293; H 2.790 0.243 -1.492; H 2.855 0.226 1.187; C -2.192 0.931 -0.842; C -1.717 0.008 -1.805; C -1.764 -1.278 -1.217; C -2.225 -1.144 0.111; C -2.500 0.226 0.331; H -2.261 2.000 -0.973; H -1.432 0.237 -2.820; H -1.483 -2.201 -1.698; H -2.380 -1.944 0.818; H -2.850 0.658 1.257; C 0.920 3.992 0.751; C -0.007 2.976 1.393; C 0.131 2.961 2.905; O 0.259 1.710 0.882; H 0.702 5.002 1.106; H 0.809 3.975 -0.335; H 1.959 3.755 0.992; H -1.045 3.248 1.143; H 1.155 2.704 3.184; H -0.111 3.937 3.331; H -0.539 2.216 3.339"}}, {"species": "OiPr", "name": "isopropoxyl radical", "formula": "C3H7O", "smiles": "CC(C)[O]", "spin": "doublet", "⟨S²⟩_in_ωB97M-V": 0.754}], "run_times": ["search over shapes, conformers and spins, with the learned potential OrbMol-v2, 3 runs (11 to 43 atoms): 14 to 1,332 s each on 4 vCPUs (AMD EPYC).", "PBE0-D3(BJ) relaxations and vibrations, in the DFT code, 2 runs (32 to 43 atoms): 1,188 to 1,277 s each on 16 vCPUs (AMD EPYC, Intel Xeon).", "single points in four functionals, with PBE0's charges and bond orders, in the DFT code, 2 runs (32 to 43 atoms): 433 to 474 s each on 16 vCPUs (AMD EPYC).", "PBE0-D3(BJ) relaxations and vibrations, in the DFT code (11 atoms): 35 s on 4 vCPUs (AMD EPYC).", "single points in four functionals, with PBE0's charges and bond orders, in the DFT code (11 atoms): 49 s on 4 vCPUs (AMD EPYC).", "PBE0 single points without and with spin–orbit coupling, in the DFT code, 2 runs (32 to 43 atoms): 58 to 205 s each on 16 vCPUs (AMD EPYC).", "PBE0 single points without and with spin–orbit coupling, in the DFT code (11 atoms): 33 s on 4 vCPUs (AMD EPYC).", "PBE0-D3(BJ) single points of the two unrelaxed fragments, in the DFT code (32 atoms): 41 s on 16 vCPUs (AMD EPYC)."]}